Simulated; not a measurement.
{"formula": "NpPtPH", "space_group": "P3m1", "property": "band gap", "method": {"name": "HSE06, without phonons or spin–orbit coupling", "program": "dft", "known_error": "In our tests HSE06 closed several narrow gaps, of up to 0.3 eV, and an optical one of 0.75 eV. A zero can also be false where the real crystal has a lower symmetry."}, "notes": ["The run keeps the crystal's symmetry, so it could miss a gap that needs orbitals or charges to order.", "The remaining notes are on the crystal's structure and ground state.", "A partly filled 5f shell has several states in r²SCAN, and a calculation can end in one that is up to 0.1 eV per atom above the lowest, with another gap and another ranking of the magnetic orders. In our tests, r²SCAN's volumes for metals with moments on uranium, plutonium or americium ran from 6% too small to 15% too large.", "The ground state's moments on neptunium are the spins alone, without the orbital moments that spin–orbit coupling brings. The real moments on neptunium, and their order, may be quite different, and in many such metals they vanish.", "DFT can miss strong correlation in the 5f bands of neptunium, so the real states at the Fermi level may be quite different.", "r²SCAN can give a metal moments that are too large, or that the real one lacks, and can choose the wrong order."], "structure": {"cell": {"a": 4.22, "c": 3.955}, "sites": [["Np", "1a", 0, 0, 0], ["Pt", "1b", "1/3", "2/3", 0.4864], ["P", "1c", "2/3", "1/3", 0.5462], ["H", "1b", "1/3", "2/3", 0.0247]], "relaxed_in": "r²SCAN", "starting_structure": "a calculated one from the Alexandria database"}, "values": {"band_gap_eV": 0.0}, "ground_state": {"method": "r²SCAN", "program": "dft", "energy_above_hull_meV_per_atom": 0, "band_gap_eV": 0.0, "band_gap_with_spin_orbit_eV": 0.0, "magnetic_order": "ferromagnetic"}, "notes_on_the_results": {"notes": ["Neither spin has a gap at the Fermi level in HSE06.", "The remaining notes are on the crystal's structure and ground state.", "Spin–orbit coupling takes the ground state's density of states at the Fermi level from 0.29 to 0.36 per eV per atom."]}, "run_times": {"this_property": ["HSE06 single point with band energies, 2 runs (4 atoms, 336 k-points, bands at 8 k-points, spin-polarised): 94 s to 3.4 min each on 16 vCPUs (Intel Xeon).", "PBEsol+U single point, 3 runs (4 atoms, 48 k-points, spin-polarised): 4 to 7 s each on 4 vCPUs (Intel Xeon), summing to 18 s.", "PBEsol+U search for the lowest filling of the orbitals (4 atoms, 48 k-points, spin-polarised, light settings): 5 s on 4 vCPUs (Intel Xeon).", "Together these used 80 vCPU-minutes."]}}